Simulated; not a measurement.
{"formula": "Sr2SbH", "space_group": "P4/nmm", "property": "band gap", "method": {"name": "HSE06, without phonons or spin–orbit coupling, but for the values that name the coupling", "program": "dft", "known_error": "In our tests on 150 semiconductors to which it gave 1 to 4 eV, HSE06 missed the measured gap by 0.3 eV on average, and was up to about 1 eV too narrow in ionic ones."}, "notes": ["HSE06's band edges were sought on its k-mesh, at points where the ground state's bands lie at or near their edges, and where its own levels pointed to a narrower gap. So a place that symmetry doesn't fix is usually taken from those bands, and is only rough.", "The change that spin–orbit coupling makes to the gap is from HSE06 made self-consistent with it.", "In our tests on 16 gaps under 4 eV, HSE06 with the coupling was 0.2 eV narrower than measured on average, and it can be 1 eV narrower in an ionic crystal.", "Coordinates of k are in the reciprocal axes of the conventional cell."], "values": {"band_gap_eV": 1.45, "gap_type": "indirect", "valence_top_at": "near k = (0.06, 0.03, 0.5)", "conduction_bottom_at": "M", "least_direct_gap_eV": 1.76, "least_direct_gap_at": "Γ", "band_gap_with_spin_orbit_eV": 1.31, "least_direct_gap_with_spin_orbit_eV": 1.57}, "structure": {"origin_choice": 2, "cell": {"a": 4.845, "c": 9.138}, "sites": [["Sr", "2a", 0.75, 0.25, 0], ["Sr", "2c", 0.25, 0.25, 0.3547], ["Sb", "2c", 0.25, 0.25, 0.7248], ["H", "2c", 0.25, 0.25, 0.0858]], "relaxed_in": "r²SCAN+rVV10", "starting_structure": "a calculated one, made by putting other elements into a structure from the Materials Project or the Crystallography Open Database and relaxing it with the learned potential PET-OMat"}, "ground_state": {"method": "r²SCAN+rVV10", "program": "dft", "energy_above_hull_meV_per_atom": 0, "band_gap_eV": 1.2, "band_gap_with_spin_orbit_eV": 1.06, "magnetic_order": "none"}, "run_times": {"this_property": ["HSE06 single point with band energies, 2 runs (8 atoms): 7 s (18 k-points, bands at 2 k-points) and 11 s (64 k-points, bands at 1 k-point) on 16 vCPUs (AMD EPYC).", "HSE06+SOC single point with band energies (8 atoms, 18 k-points, bands at 2 k-points): 31 s on 16 vCPUs (AMD EPYC).", "Together these used 13 vCPU-minutes."]}}